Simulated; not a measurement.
{"material": "amorphous SiO₂/largely crystalline HfO₂ with an oxide layer of Ra", "family": "dipole layers between amorphous silica and largely crystalline hafnia", "design": {"dopant": "Ra", "codopant": null, "share": 50}, "added_cations_1e14_per_cm2": {"Ra": 7.26}, "method": "Learned potentials made this structure. NEP89 quenched the two films, and PET-MAD relaxed them, and then, with every mass set to 25 u, melted the middle of the stack at 5000 K, held it at 3200 K for 4.5 ps, cooled it to 1400 K in 9 ps and then to 100 K, and relaxed it. r²SCAN at 500 eV (PAW, Γ point, dipole correction) then relaxed it for up to 12 steps, towards 0.12 eV/Å. Atoms tagged 0 stayed where the potentials put them, and those tagged 2 moved as one body. The undoped stacks' and crystalline oxides' values were calculated beforehand in the DFT code, with the same PAW files. A threshold shift is the vacuum step of a blank, which is the same stack with a layer of HfO₂, less this stack's.", "check_against_measurements": "This method missed its check: for six elements, differences between mean shifts were 0.32 V off, where 0.25 was allowed and predicting no change gives 0.44. That supports a large change's direction, and not its size. The other quantities are unchecked. No measured shift was compared for Ra.", "limits": "There is no silicon channel, gate metal or fixed charge, and the layer was put at the interface by hand. The potentials have no explicit long-range electrostatics. PET-MAD's energies favour large dipoles more than r²SCAN's do, so it probably exaggerates differences between layers. The slab's free faces can set its gap. The melt's height is fixed by an assumed volume for each oxide, which the added thickness mostly repeats.", "note": "This is one small glass. Its step scatters from glass to glass by 0.6 to 1.2 V, depending on the layer, so only the mean of many is a prediction. A state's shares are as the DFT code divides it among the atoms, and another division would give other shares.", "zero_of_the_shifts": "The blank only adds HfO₂ to HfO₂, which should shift nothing, yet its vacuum step lies 0.26 ± 0.05 V from that of the stack with no layer, for an unknown cause. So the zero of these shifts is unsure by about that much, and those from the blank were mostly more negative than the measured ones.", "threshold_shift_of_all_cells_V": {"mean": -1.057, "standard_error": 0.083, "cells": 127, "mean_from_the_stack_with_no_layer": -0.793}, "r2SCAN": {"vacuum_step_hafnia_less_silica_eV": 1.089, "slab_gap_eV": 2.981, "highest_filled_state_shares": {"O": 0.95, "Si": 0.0, "Hf": 0.05, "Ra": 0.0}, "lowest_empty_state_shares": {"O": 0.68, "Si": 0.16, "Hf": 0.02, "Ra": 0.15}, "threshold_shift_V": -2.677, "largest_force_left_eV_per_angstrom": 0.06, "dopants": {"Ra": {"effective_coordination_number": 5.57, "oxygen_bond_angstrom": 2.772, "share_of_its_oxygens_on_Si": 0.22, "share_of_its_oxygens_on_Hf": 0.78}}, "Si_O_Si_bridges": 46, "oxygens_on_one_Si": 4, "O_O_bonds": 0}, "structure_from_the_learned_potentials": {"cell_angstrom": [10.5, 10.5, 30.0], "elements": "O Si O O Si O O O O O O O Si Si O O Si Si O O Si O O O O O O Si Si O Si Si O Si Si Si O Si O O O Si Si O O O O O Si Si O O Si Si O O O O O O Si O O O O Si O O O O Si O O O O Hf O O Hf O O O O O O O Hf O O O O O O Hf O O O O Hf O O O Hf Hf O O Hf Hf O O O O O O O O Hf O Hf O Hf Hf O Hf O Hf O Hf O Hf Hf O Hf O O Hf O Hf Hf O O Hf O Hf O Ra O Ra Ra O O O Ra O Ra O O Ra Ra Ra", "tags": "1110101000100111000001001001111110110001010111110001001000010100101100101222221122111122212121221122121111222111111212221222212121112121222112111111111111111111", "positions_angstrom": [[2.082, 7.968, 10.216], [1.782, 7.834, 11.797], [0.106, 1.621, 10.57], [10.174, 3.996, 5.195], [6.764, 2.754, 11.453], [6.128, 1.006, 5.672], [5.99, 1.82, 10.309], [4.032, 7.667, 8.296], [0.287, 7.834, 7.51], [8.171, 8.088, 7.86], [7.133, 7.153, 14.365], [9.475, 1.37, 5.586], [5.433, 10.312, 6.567], [3.375, 4.264, 9.504], [9.728, 8.451, 9.862], [8.994, 10.263, 11.572], [9.619, 8.668, 8.26], [2.504, 10.096, 6.828], [2.319, 4.42, 5.573], [2.261, 8.677, 6.026], [0.765, 8.012, 5.966], [6.756, 6.691, 9.896], [1.303, 0.606, 6.455], [10.314, 9.224, 5.355], [8.346, 7.756, 12.099], [5.412, 8.695, 6.249], [7.575, 3.194, 5.496], [4.406, 9.3, 12.008], [6.872, 7.409, 12.822], [4.872, 4.641, 10.079], [2.259, 4.966, 11.984], [9.039, 1.149, 10.707], [10.351, 4.071, 9.726], [4.936, 7.294, 6.992], [6.164, 5.409, 10.701], [0.887, 3.059, 10.443], [6.409, 2.52, 7.799], [6.594, 1.3, 8.86], [6.242, 6.45, 7.439], [2.416, 2.911, 9.834], [8.523, 5.543, 8.418], [9.459, 8.728, 11.419], [10.264, 0.127, 6.239], [8.166, 1.05, 9.352], [2.519, 5.321, 10.398], [0.404, 8.632, 12.185], [1.098, 3.735, 11.942], [3.403, 4.554, 12.943], [9.132, 2.937, 5.903], [0.816, 5.0, 5.827], [6.099, 10.469, 8.05], [1.446, 6.352, 12.402], [6.217, 2.586, 6.174], [9.75, 4.507, 8.292], [9.038, 3.94, 16.35], [9.269, 3.171, 7.507], [0.504, 5.069, 7.425], [4.152, 6.164, 6.115], [0.719, 6.55, 5.262], [3.086, 8.431, 12.576], [3.755, 4.588, 6.346], [6.102, 6.076, 12.205], [2.544, 9.824, 8.42], [3.454, 4.271, 7.909], [3.001, 9.951, 15.799], [7.463, 6.754, 8.432], [7.228, 4.201, 10.835], [8.27, 2.122, 11.748], [3.888, 0.28, 6.426], [4.923, 3.544, 5.847], [3.25, 8.662, 9.304], [9.679, 10.195, 7.702], [0.785, 3.565, 17.816], [2.701, 2.454, 22.785], [10.476, 2.446, 22.98], [4.106, 7.695, 23.276], [2.734, 0.697, 24.736], [7.985, 0.698, 24.737], [0.464, 7.47, 20.016], [4.236, 8.02, 21.232], [10.469, 5.942, 22.985], [7.979, 4.196, 24.751], [9.216, 4.144, 21.107], [4.044, 4.272, 20.978], [0.922, 2.674, 15.369], [10.327, 6.425, 16.291], [9.352, 4.193, 23.276], [2.73, 4.194, 24.746], [0.295, 0.691, 24.795], [3.448, 2.399, 18.291], [2.693, 5.94, 22.788], [8.925, 2.205, 18.692], [7.943, 5.94, 22.79], [7.889, 5.826, 20.566], [7.952, 2.456, 22.79], [10.476, 9.44, 22.977], [6.08, 2.957, 17.402], [3.551, 9.779, 18.647], [1.443, 2.445, 24.368], [7.982, 7.693, 24.741], [2.914, 5.097, 15.984], [5.541, 7.7, 24.805], [5.142, 3.402, 19.126], [2.464, 3.375, 16.639], [8.35, 6.018, 18.593], [6.786, 4.098, 20.221], [4.106, 4.197, 23.275], [6.694, 2.448, 24.373], [5.222, 9.445, 22.984], [8.439, 1.144, 16.09], [9.246, 0.826, 20.994], [10.308, 8.436, 18.446], [2.495, 7.303, 19.705], [5.816, 0.093, 16.846], [0.973, 9.583, 20.41], [0.291, 7.694, 24.8], [9.922, 5.161, 17.723], [5.545, 0.697, 24.798], [9.357, 7.691, 23.273], [5.538, 4.196, 24.804], [10.008, 10.412, 19.218], [4.111, 0.698, 23.272], [2.73, 7.693, 24.743], [6.689, 5.946, 24.376], [5.227, 2.449, 22.983], [8.083, 2.516, 20.612], [5.219, 5.948, 22.989], [2.982, 9.485, 20.569], [2.7, 9.444, 22.787], [4.227, 6.173, 20.297], [3.891, 0.538, 17.137], [0.48, 5.615, 19.389], [1.442, 9.441, 24.368], [9.227, 7.449, 21.074], [7.952, 9.444, 22.788], [7.19, 1.323, 17.716], [0.288, 4.192, 24.802], [9.362, 0.693, 23.27], [6.692, 9.445, 24.37], [4.02, 0.529, 21.158], [4.485, 5.212, 18.561], [1.438, 5.94, 24.372], [6.192, 6.766, 20.25], [10.031, 2.186, 16.776], [5.848, 8.65, 12.492], [9.899, 4.936, 14.087], [6.442, 1.617, 19.676], [2.308, 7.632, 16.86], [1.512, 3.195, 20.504], [4.323, 9.238, 10.386], [6.076, 2.831, 12.878], [3.694, 2.112, 15.638], [5.236, 4.597, 14.766], [4.352, 0.231, 12.659], [6.53, 0.569, 14.13], [8.13, 10.069, 18.534], [0.559, 0.74, 17.786], [2.126, 0.898, 13.813], [8.073, 8.022, 16.867], [6.473, 9.498, 20.61]]}, "structure_after_r2SCAN": {"cell_angstrom": [10.5, 10.5, 30.0], "elements": "O Si O O Si O O O O O O O Si Si O O Si Si O O Si O O O O O O Si Si O Si Si O Si Si Si O Si O O O Si Si O O O O O Si Si O O Si Si O O O O O O Si O O O O Si O O O O Si O O O O Hf O O Hf O O O O O O O Hf O O O O O O Hf O O O O Hf O O O Hf Hf O O Hf Hf O O O O O O O O Hf O Hf O Hf Hf O Hf O Hf O Hf O Hf Hf O Hf O O Hf O Hf Hf O O Hf O Hf O Ra O Ra Ra O O O Ra O Ra O O Ra Ra Ra", "tags": "1110101000100111000001001001111110110001010111110001001000010100101100101222221122111122212121221122121111222111111212221222212121112121222112111111111111111111", "positions_angstrom": [[2.033, 7.984, 10.194], [1.727, 7.846, 11.787], [0.074, 1.638, 10.558], [10.174, 3.996, 5.195], [6.708, 2.814, 11.422], [6.128, 1.006, 5.672], [5.964, 1.838, 10.274], [4.032, 7.667, 8.296], [0.287, 7.834, 7.51], [8.171, 8.088, 7.86], [7.072, 7.241, 14.327], [9.475, 1.37, 5.586], [5.433, 10.312, 6.567], [3.311, 4.301, 9.508], [9.711, 8.472, 9.853], [8.953, 10.304, 11.551], [9.619, 8.668, 8.26], [2.504, 10.096, 6.828], [2.319, 4.42, 5.573], [2.261, 8.677, 6.026], [0.765, 8.012, 5.966], [6.743, 6.732, 9.872], [1.303, 0.606, 6.455], [10.314, 9.224, 5.355], [8.267, 7.816, 12.055], [5.412, 8.695, 6.249], [7.575, 3.194, 5.496], [4.304, 9.35, 12.012], [6.781, 7.511, 12.801], [4.788, 4.76, 10.048], [2.173, 4.998, 11.938], [8.998, 1.191, 10.705], [10.315, 4.069, 9.718], [4.936, 7.294, 6.992], [6.091, 5.48, 10.701], [0.858, 3.075, 10.454], [6.409, 2.52, 7.799], [6.594, 1.3, 8.86], [6.242, 6.45, 7.439], [2.377, 2.927, 9.815], [8.523, 5.543, 8.418], [9.409, 8.77, 11.412], [10.264, 0.127, 6.239], [8.161, 1.048, 9.321], [2.375, 5.341, 10.32], [0.355, 8.664, 12.17], [1.04, 3.75, 11.936], [3.422, 4.613, 12.751], [9.132, 2.937, 5.903], [0.816, 5.0, 5.827], [6.099, 10.469, 8.05], [1.348, 6.368, 12.349], [6.217, 2.586, 6.174], [9.75, 4.507, 8.292], [8.548, 4.372, 16.159], [9.269, 3.171, 7.507], [0.504, 5.069, 7.425], [4.152, 6.164, 6.115], [0.719, 6.55, 5.262], [3.045, 8.398, 12.547], [3.755, 4.588, 6.346], [6.019, 6.186, 12.167], [2.544, 9.824, 8.42], [3.454, 4.271, 7.909], [2.466, 10.278, 15.769], [7.463, 6.754, 8.432], [7.135, 4.252, 10.759], [8.215, 2.186, 11.693], [3.888, 0.28, 6.426], [4.923, 3.544, 5.847], [3.231, 8.654, 9.317], [9.679, 10.195, 7.702], [0.295, 4.07, 17.612], [2.047, 2.991, 22.652], [9.821, 2.983, 22.847], [3.451, 8.232, 23.142], [2.079, 1.234, 24.603], [7.331, 1.235, 24.604], [-0.147, 7.915, 19.914], [3.621, 8.522, 21.118], [9.815, 6.479, 22.851], [7.325, 4.734, 24.618], [8.573, 4.686, 20.98], [3.409, 4.764, 20.834], [0.432, 2.934, 15.238], [9.848, 6.86, 16.265], [8.698, 4.73, 23.142], [2.075, 4.731, 24.613], [-0.36, 1.228, 24.662], [2.901, 2.835, 18.15], [2.038, 6.477, 22.655], [8.291, 2.866, 18.55], [7.288, 6.477, 22.657], [7.245, 6.345, 20.427], [7.298, 2.993, 22.657], [9.821, 9.978, 22.843], [5.52, 3.499, 17.288], [3.11, 10.18, 18.572], [0.788, 2.982, 24.235], [7.328, 8.23, 24.608], [2.454, 5.408, 15.702], [4.886, 8.237, 24.672], [4.526, 3.904, 19.007], [1.959, 3.741, 16.443], [7.744, 6.453, 18.466], [6.13, 4.617, 20.143], [3.451, 4.734, 23.142], [6.04, 2.985, 24.239], [4.567, 9.982, 22.85], [7.925, 1.584, 16.015], [8.652, 1.373, 20.869], [9.69, 8.897, 18.365], [1.89, 7.765, 19.605], [5.306, 0.574, 16.698], [0.375, 9.999, 20.338], [-0.364, 8.231, 24.667], [9.336, 5.582, 17.624], [4.891, 1.234, 24.665], [8.703, 8.228, 23.139], [4.884, 4.734, 24.671], [9.405, 10.841, 19.186], [3.457, 1.235, 23.138], [2.076, 8.23, 24.61], [6.035, 6.483, 24.242], [4.572, 2.986, 22.849], [7.469, 3.063, 20.472], [4.564, 6.485, 22.856], [2.381, 9.969, 20.447], [2.045, 9.981, 22.654], [3.605, 6.668, 20.193], [3.374, 0.918, 17.03], [-0.113, 6.07, 19.272], [0.787, 9.978, 24.234], [8.58, 7.972, 20.928], [7.297, 9.981, 22.655], [6.644, 1.84, 17.625], [-0.367, 4.729, 24.668], [8.708, 1.23, 23.137], [6.038, 9.982, 24.236], [3.303, 1.088, 21.02], [3.858, 5.74, 18.429], [0.784, 6.478, 24.239], [5.56, 7.282, 20.081], [9.52, 2.641, 16.664], [5.771, 8.772, 12.52], [9.613, 5.437, 14.094], [5.827, 2.142, 19.537], [1.906, 7.865, 16.875], [0.902, 3.546, 20.306], [4.299, 9.228, 10.381], [5.988, 2.94, 12.811], [3.226, 2.456, 15.513], [5.015, 4.742, 14.815], [4.128, 0.292, 12.591], [6.236, 0.726, 14.133], [7.549, 10.611, 18.446], [-0.028, 1.3, 17.885], [1.866, 1.208, 13.683], [7.547, 8.497, 16.845], [5.836, 10.008, 20.463]]}, "run_times": ["melt and quench of 2 cells with the learned potential PET-MAD, 64 runs (160 atoms): 1,939 to 7,159 s each on 4 vCPUs (AMD EPYC, Intel Xeon).", "r²SCAN relaxation, 127 runs (160 atoms): 325 to 2,593 s each on 16 vCPUs (AMD EPYC, Intel Xeon).", "HSE06 single point, 4 runs (160 atoms): 514 to 801 s each on 16 vCPUs (AMD EPYC, Intel Xeon)."]}